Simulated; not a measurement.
{"formula": "GaAsO4", "space_group": "I-4", "property": "effective masses", "method": {"name": "r²SCAN without spin–orbit coupling or phonons, as the bare bands' conductivity masses, averaged over each edge's carriers at 300 K", "program": "The DFT code and BoltzTraP2 26.3.1", "known_error": "We have no test on bands as narrow as its holes', whose masses depend strongly on the functional, and whose real carriers often hop as small polarons, while in our tests the electrons' masses of 12 semiconductors were 8% off HSE06's."}, "notes": ["A carrier's mass is the harmonic mean over directions.", "The distance to the next band is the least at one k-point, among the states within 0.1 eV of the edge.", "Coordinates of k are in the reciprocal axes of the conventional cell.", "The remaining notes are on the crystal's structure and ground state.", "The gap in r²SCAN is typically 20 to 30% too narrow, by our tests."], "caution": "The crystal's structure or ground state is in some doubt; see the notes after the results.", "values": {"electron_mass_mₑ": 0.51, "electron_masses_by_direction_mₑ": {"in the ab plane": 0.53, "along c": 0.48}, "electron_density_of_states_mass_mₑ": 0.5, "effective_density_of_conduction_states_at_300_K_per_cm3": 9e+18, "conduction_bottom_at": "Γ", "distance_to_the_next_conduction_band_eV": 4.36, "hole_mass_mₑ": 7.4, "hole_masses_by_direction_mₑ": {"in the ab plane": 7.2, "along c": 7.7}, "hole_density_of_states_mass_mₑ": 15, "effective_density_of_valence_states_at_300_K_per_cm3": 1.4e+21, "valence_top_at": "zone-boundary point k = (0.5, 0, 0.5)", "distance_to_the_next_valence_band_eV": 0.0}, "structure": {"cell": {"a": 5.077, "c": 7.533}, "sites": [["Ga", "2a", 0, 0, 0], ["As", "2c", 0, 0.5, 0.25], ["O", "8g", 0.1508, 0.2669, 0.1278]], "relaxed_in": "r²SCAN", "starting_structure": "a calculated one from the Alexandria database"}, "ground_state": {"method": "r²SCAN", "program": "dft", "energy_above_hull_meV_per_atom": 15, "magnetic_order": "none"}, "notes_on_the_results": {"notes": ["The remaining notes are on the crystal's structure and ground state.", "The crystal lies 15 meV per atom above another structure of this formula, a measured one (COD 1518033) in space group P3_121."]}, "run_times": {"this_property": ["r²SCAN single point with band energies, 6 runs (6 atoms, 5×5×5 k-mesh): from 6 s (bands at 15 k-points) to 20 s (bands at 320 k-points) on 4 vCPUs (AMD EPYC), summing to 77 s.", "BoltzTraP2, band interpolation and Boltzmann transport (6 atoms, 4 bands, 428 irreducible k-points): 27 s on 4 vCPUs (AMD EPYC).", "Together these used 6.9 vCPU-minutes."]}}